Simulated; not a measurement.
{"formula": "PdCr3S6", "space_group": "R-3", "property": "orbital make-up of the electronic states", "method": {"name": "r²SCAN, with Löwdin's projections of the states", "program": "our DFT code", "known_error": "In our tests on 61 crystals, our DFT code and VASP agreed within 0.05 eV on a centre and 1 point on a share nine times in ten, but another choice of orbitals often changes a share by 10 to 60% of itself, and typically moves a centre by 0.1 eV, or by 0.3 for an early metal's d and 0.7 for a metal's p."}, "notes": ["Our DFT code projects the states on free atoms' orbitals, made orthogonal by Löwdin's method, and our own script averages over energy, so counts and shares are approximate.", "A shell's centre is the mean energy of the middle 80% of its filled states, over all its element's atoms, and its marks are the means around their 10% and 90% points. Its count includes its share of the bonds, so a formally empty shell has one too.", "Energies are from the Fermi level, and states are counted down to −12 eV, or −17 for Cr 3d and S 3p. A shell may have gaps between its marks, so its centre is a mean and needn't be a level. Weight in a distant band can pull a mark far out, and the centre too.", "Densities of states are of both spins, and are converged to about 5%, except beside narrow peaks and in dips. Those at the Fermi level are averaged over about 0.1 eV, so beside a steep edge they take in its tail.", "The rest of the states lies in shells that aren't named, such as most elements' outer s, or in no orbital, as between the atoms. Most metals' empty p shells aren't projected on, so their neighbours' counts and shares take in part of that weight.", "The remaining notes are on the crystal's structure and ground state.", "Without a U, r²SCAN can turn an insulating sulfide or selenide with moments into a metal, as r²SCAN did GaV₄S₈ in our tests, though most such metals had no gap in HSE06 either.", "r²SCAN can give a metal moments that are too large, or that the real one lacks, and can choose the wrong order."], "caution": "The crystal's structure or ground state is in some doubt; see the notes after the results.", "values": {"filled_shells": {"Pd 4d": {"electrons_per_atom": 8.7, "centre_eV": -3.74, "lower_mark_eV": -5.7, "upper_mark_eV": -1.5}, "Cr 3d": {"electrons_per_atom": 4.8, "centre_eV": -2.47, "lower_mark_eV": -6.0, "upper_mark_eV": -0.9}, "S 3p": {"electrons_per_atom": 4.6, "centre_eV": -3.44, "lower_mark_eV": -5.7, "upper_mark_eV": -1.1}}, "states_at_the_fermi_level_per_eV_per_atom": 0.38, "mean_states_per_eV_per_atom_in_ranges_from_the_fermi_level": {"−1.5 to 0 eV": 0.69, "−0.3 to 0 eV": 0.31, "0 to 0.3 eV": 0.44, "0 to 1.5 eV": 0.2}, "shares_at_the_fermi_level_percent": {"S 3p": 47, "Pd 4d": 24, "Cr 3d": 21, "the rest": 8}, "states_at_the_fermi_level_per_eV_per_atom_of_its_element": {"Pd 4d": 0.9, "Cr 3d": 0.27, "S 3p": 0.3}}, "structure": {"cell": {"a": 5.947, "c": 17.275}, "sites": [["Pd", "3a", 0, 0, 0], ["Cr", "3b", 0, 0, 0.5], ["Cr", "6c", 0, 0, 0.1763], ["S", "18f", 0.0091, 0.3498, 0.7562]], "relaxed_in": "r²SCAN", "starting_structure": "a calculated one from the Alexandria database"}, "ground_state": {"method": "r²SCAN", "program": "our DFT code", "energy_above_hull_meV_per_atom": 73, "magnetic_order": "ferrimagnetic", "kind_of_order_is_decided_in_this_method": false}, "notes_on_the_results": {"notes": ["Within 1.5 eV of the Fermi level the density of states, per eV and atom and averaged over about 0.1 eV, is highest (1.19) at −1.10 eV. It stays above half of that from −1.98 to −0.68 eV, which reaches beyond those 1.5 eV. Unaveraged, it is under 0.002, as in a gap or a very light band, from about +1.13 to +1.48 eV.", "The remaining notes are on the crystal's structure and ground state.", "The magnetic order is undecided, since the lowest states are too close to rank with confidence."]}, "run_times": {"this_property": ["Our DFT code, r²SCAN single point with density of states (10 atoms, 7×7×7 k-mesh, 13×13×13 k-mesh for the density of states, spin-polarised): 44 s on 16 vCPUs (AMD EPYC)."]}}